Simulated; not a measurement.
{"molecule": "ScI", "what": "The cross section and rate for the ionisation of scandium monoiodide by electrons, with its polarisability, in the gas", "formula": "ISc", "about": "Each species is calculated as one molecule in vacuum, in its lowest form found. Molecules are chosen to fill series, and some have never been made.", "series": ["The ions of MI, in the gas", "The ions of ScX, in the gas", "The ions of ScIₙ, in the gas"], "method": {"structure": "The lowest form found of the neutral, a triplet, from starts that the learned potential OrbMol-v2 proposed. It was relaxed in ωB97X-D3(BJ), in PySCF.", "cross_section": "The binary-encounter-Bethe (BEB) model of Kim and Rudd (Phys. Rev. A 50, 3954), a formula with no fitted constant, on the binding and kinetic energies of Hartree–Fock orbitals from PySCF 2.15.1. Those are in def2-TZVP. The level with the largest share (92%) of the orbital that ωB97X-D3(BJ)'s ion lacks is moved to ωB97M-V's vertical ionisation energy, as is any that lies above that, and the others keep Hartree–Fock's energies, which are often too deep. The rates depend strongly on those levels, so they're rougher than the peak. It's the total over all the ions that a collision gives, but leaves out excitation followed by autoionisation. Orbitals of like energies are listed together. Atoms beyond Ne have that basis uncontracted, and SBKJC core potentials, after Huo and Kim (Chem. Phys. Lett. 319, 576). Ionisation from those cores is left out.", "on_G₀W₀'s_levels": "The same sum, on ωB97X-D3(BJ)'s orbitals in that basis, with their binding energies from PySCF's G₀W₀ (density-fitted, by analytic continuation), and with no level moved. Each estimates a band of the photoelectron spectrum, without spin–orbit coupling, though beyond about 20 eV a real band often breaks up into satellites. Levels that DFT puts deeper than 40 eV only keep DFT's energies, and are marked so. A level's make-up is Löwdin's, in the free atoms' orbitals. Each spin has levels of its own, which only roughly stand for the ion's multiplets.", "dipole_and_polarisability": "ωB97M-V without its VV10 term, in PySCF, with all electrons in x2c-TZVPPall and diffuse functions. The polarisability is the electronic part alone, from the dipole in small static fields."}, "checks_against_measurements": ["On 1 measured peak cross section of a transition metal's compound, BEB on Hartree–Fock's levels is off by 0.30 Å² (2.0%), but that is too few to judge. BEB on G₀W₀'s levels is off by 9.7%.", "The rates, and the cross sections away from the peak, aren't checked.", "On 23 measured first photoelectron bands of transition metals' compounds (mostly closed shells), G₀W₀ is off by a mean of 0.25 eV (2.6%) and at most 0.7 eV, which passes the limit of 5% that was set beforehand. Their deeper levels aren't checked.", "On 16 measured polarisabilities (of hydrides, halides, three metallocenes and OsO4), ωB97M-V is off by a mean of 0.31 Å³ (3.6%), which passes the limit of 6% that was set beforehand, as do its trends. It had no case like this one, so this counts as unchecked."], "doubts": ["Some of these results are doubtful; see the notes after them."], "vertical_ionisation_energy_eV": {"ωB97M-V": 6.36, "PBE0-D3(BJ)": 6.46, "r²SCAN-D4": 6.52, "B2GP-PLYP-D3(BJ)": 6.41, "CCSD(T)": 6.45}, "Hartree–Fock_orbitals_[binding_eV,kinetic_eV,electrons]": [[6.5, 9.1, 1, "moved to the ionisation energy"], [9.6, 12.5, 4], [9.7, 79.7, 1], [10.5, 15.2, 1], [10.8, 14.9, 1], [23.1, 10.7, 2], [41.7, 56.5, 2], [43.3, 56.3, 2], [44.5, 56.2, 2], [69.8, 32.1, 1], [71.6, 32.1, 1]], "BEB_cross_section_Å²": {"8 eV": 0.635, "10 eV": 1.48, "12 eV": 3.2, "15 eV": 5.46, "20 eV": 7.89, "30 eV": 10.1, "50 eV": 10.7, "70 eV": 10.3, "100 eV": 9.24, "200 eV": 6.67, "500 eV": 3.69, "1000 eV": 2.19}, "its_peak": {"eV": 47, "Å²": 10.7}, "BEB_rate_coefficient_for_Maxwellian_electrons_m³_per_s": {"kT = 2 eV": {"value": 2e-15, "with_the_methods'_highest_and_lowest_ionisation_energies": [1.8e-15, 2e-15]}, "kT = 3 eV": {"value": 9e-15, "with_the_methods'_highest_and_lowest_ionisation_energies": [8.6e-15, 9e-15]}, "kT = 5 eV": {"value": 3.6e-14, "with_the_methods'_highest_and_lowest_ionisation_energies": [3.5e-14, 3.6e-14]}, "kT = 10 eV": {"value": 1.2e-13, "with_the_methods'_highest_and_lowest_ionisation_energies": [1.2e-13, 1.2e-13]}}, "on_G₀W₀'s_levels": {"G₀W₀_levels_[binding_eV,kinetic_eV,electrons,make-up]": [[6.6, 15.4, 1, "78% Sc 4s"], [7.0, 78.7, 1, "83% Sc 3d"], [9.3, 13.1, 4, "92% I 5p"], [10.2, 16.1, 2, "87% I 5p"], [19.8, 11.0, 2, "91% I 5s"], [37.5, 56.2, 2, "100% Sc 3p"], [38.9, 56.0, 4, "100% Sc 3p"], [61.1, 31.9, 2, "100% Sc 3s", "DFT's"]], "BEB_cross_section_Å²": {"8 eV": 0.453, "10 eV": 1.45, "12 eV": 3.3, "15 eV": 5.62, "20 eV": 8.12, "30 eV": 10.5, "50 eV": 11.4, "70 eV": 11.0, "100 eV": 9.97, "200 eV": 7.25, "500 eV": 4.02, "1000 eV": 2.38}, "its_peak": {"eV": 48, "Å²": 11.4}, "BEB_rate_coefficient_for_Maxwellian_electrons_m³_per_s": {"kT = 2 eV": 1.8e-15, "kT = 3 eV": 8.9e-15, "kT = 5 eV": 3.7e-14, "kT = 10 eV": 1.3e-13}, "agreement": "Its first level, at 6.63 eV, is 4% above ωB97M-V's vertical ionisation energy without its spin–orbit shift. Its peak is 6% above that on Hartree–Fock's levels, and its rate at kT = 3 eV is 2% below theirs."}, "in_ωB97M-V": {"dipole_moment_D": 4.16, "mean_polarisability_Å³": 20.9}, "atoms_in_ωB97X-D3(BJ)_Å": "Sc 0.000 0.000 0.000; I -2.578 -0.214 -0.631", "notes_on_the_results": {"doubts": ["The methods disagree on the spin of ScI: the singlet is lower in ωB97M-V, by up to 0.03 eV. The relaxed ScI is taken as the triplet in every method."]}, "run_times": ["ωB97X-D3(BJ) relaxations of a neutral species, with its vibrations, and its single points in four functionals and with spin–orbit coupling, and its ions at that structure, its Hartree–Fock orbitals and its dipole in small fields, in PySCF (2 atoms): 466 s on 4 vCPUs (AMD EPYC).", "ωB97X-D3(BJ) single points of a neutral and its cation, with the neutral's Hartree–Fock orbitals and G0W0 levels, in PySCF (2 atoms): 42 s on 4 vCPUs (AMD EPYC)."]}